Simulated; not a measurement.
{"material": "amorphous Sb₂₂Ge₁₈S₆₀", "family": "chalcogenide glasses", "design": {"Ge": 18, "As": 0, "Sb": 22, "Si": 0, "Ga": 0, "chalcogens": {"S": 100}}, "nominal_atomic_percent": {"Sb": 22, "Ge": 18, "S": 60.0}, "method": "A learned potential (a NEP fitted to r²SCAN-D3) cooled 16 melts of about 400 atoms from 1400 K at 0.5 K/ps in LAMMPS. The melts were cooled under 0.1 GPa, which was then released. The densities and neighbours are the potential's, at 300 K, over the 16 that stayed amorphous. The mean coordination counts an atom's neighbours, which lie within 1.18 times the sum of the covalent radii. The neighbours are counted in the same way. The rest are means over small cells, which the potential quenched faster. r²SCAN-D3 in the DFT code relaxed the atoms without spin, in a cell whose volume the potential had set, and HSE06 was run on the result. A gap lies between a cell's highest filled and lowest empty levels at Γ. The gap without tail states leaves about four orbitals per hundred atoms out of each band. The formation energy is from the elements' crystals, with no correction. The quench is many orders of magnitude faster than any real melt's, and the glass has no hydrogen or pores, so a deposited film may be denser or lighter. This composition may crystallise or unmix when it is really melted. In tests r²SCAN-D3 lowered the potential's resting cells by 20 to 75 meV/atom, so the potential's structures are approximate.", "check_against_measurements": {"summary": "This method's density was compared with 44 bulk chalcogenide glasses. It was 5% low on average and 12% low at worst, and a change between any two was off by 4.4% (root mean square). Between like glasses of one series it did no better than keeping the volume of an atom constant. The error follows the composition, for a reason that is unchecked. Ge–As–Se glasses with at most 25% Ge and at least 60% Se were 6 to 10% too light and GeS₂ 12%, while selenides with 33 to 40% Ge were within 2%, glasses with Ga within about 3%, and tellurides 0 to 5% too light. The number density is the same quantity over the known mean mass, so it has the same errors. No deposited film was compared, and nor was any gap, formation energy or coordination number.", "properties": {"density": {"bar": "met", "least_change_taken_as_resolved": "13%"}, "number density": {"bar": "met", "least_change_taken_as_resolved": "13%"}}}, "density_g_per_cm3": {"mean": 3.479, "standard_error": 0.006}, "atoms_per_nm3": {"mean": 35.453, "standard_error": 0.06}, "mean_coordination": {"mean": 2.624, "standard_error": 0.004}, "formation_energy_ev_per_atom": {"mean": -0.238, "standard_error": 0.005}, "r2scan_gap_ev": {"mean": 1.284, "standard_error": 0.121}, "r2scan_gap_without_tail_states_ev": {"mean": 2.076, "standard_error": 0.059}, "hse06_gap_ev": {"mean": 1.679, "standard_error": 0.153}, "hse06_gap_without_tail_states_ev": {"mean": 2.566, "standard_error": 0.068}, "each_glass_density_g_per_cm3": [3.444, 3.483, 3.506, 3.497, 3.442, 3.446, 3.468, 3.492, 3.464, 3.52, 3.497, 3.468, 3.473, 3.503, 3.488, 3.473], "neighbours": {"Ge": {"Ge": {"number": 0.068, "distance_angstrom": 2.598}, "Sb": {"number": 0.079, "distance_angstrom": 2.786}, "S": {"number": 3.764, "distance_angstrom": 2.259}}, "Sb": {"Ge": {"number": 0.065, "distance_angstrom": 2.786}, "Sb": {"number": 0.286, "distance_angstrom": 2.975}, "S": {"number": 2.649, "distance_angstrom": 2.516}}, "S": {"Ge": {"number": 1.129, "distance_angstrom": 2.259}, "Sb": {"number": 0.971, "distance_angstrom": 2.516}}}, "small_cells": {"asked": 6, "relaxed": 6, "with_hse06": 6, "whose_relaxation_ended_early": 0, "with_crystalline_order": 0}, "run_times": ["a learned potential's quench at 0.5 K/ps in LAMMPS, 4 melts to a run, 4 runs (400 atoms): 8,030 to 8,087 s each on 4 vCPUs (Intel Xeon).", "a learned potential's quench of 6 small cells in LAMMPS (82 atoms): 236 s on 4 vCPUs (AMD EPYC).", "r²SCAN-D3 relaxation, 6 runs (80 to 82 atoms): 152 to 346 s each on 16 vCPUs (AMD EPYC, Intel Xeon).", "r²SCAN-D3 single point, 6 runs (80 to 82 atoms): 9 to 36 s each on 16 vCPUs (AMD EPYC, Intel Xeon).", "HSE06 single point, 6 runs (80 to 82 atoms): 72 to 149 s each on 16 vCPUs (AMD EPYC, Intel Xeon)."]}